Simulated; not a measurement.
{"formula": "HfTaV2Ge2", "space_group": "P4mm", "property": "orbital make-up of the electronic states", "method": {"name": "r²SCAN, with Löwdin's projections of the states", "program": "our DFT code", "known_error": "In our tests on 61 crystals, our DFT code and VASP agreed within 0.05 eV on a centre and 1 point on a share nine times in ten, but another choice of orbitals often changes a share by 10 to 60% of itself, and typically moves a centre by 0.1 eV, or by 0.3 for an early metal's d and 0.7 for a metal's p."}, "notes": ["Our DFT code projects the states on free atoms' orbitals, made orthogonal by Löwdin's method, and our own script averages over energy, so counts and shares are approximate.", "A shell's centre is the mean energy of the middle 80% of its filled states, over all its element's atoms, and its marks are the means around their 10% and 90% points. Its count includes its share of the bonds, so a formally empty shell has one too.", "Energies are from the Fermi level, and states are counted down to −17 eV. A shell may have gaps between its marks, so its centre is a mean and needn't be a level. Weight in a distant band can pull a mark far out, and the centre too.", "Densities of states are of both spins, and are converged to about 5%, except beside narrow peaks and in dips. Those at the Fermi level are averaged over about 0.1 eV, so beside a steep edge they take in its tail.", "The rest of the states lies in shells that aren't named, such as most elements' outer s, or in no orbital, as between the atoms. Most metals' empty p shells aren't projected on, so their neighbours' counts and shares take in part of that weight.", "These states are calculated without spin–orbit coupling, which would split Hf 5d and Ta 5d."], "caution": "The crystal's structure or ground state is in some doubt; see the notes after the results.", "structure": {"cell": {"a": 3.631, "c": 7.181}, "sites": [["Hf", "1a", 0, 0, 0], ["Ta", "1b", 0.5, 0.5, 0.2712], ["V", "2c", 0.5, 0, 0.632], ["Ge", "1a", 0, 0, 0.3787], ["Ge", "1b", 0.5, 0.5, 0.887]], "relaxed_in": "r²SCAN", "starting_structure": "a calculated one from the Open Quantum Materials Database"}, "values": {"filled_shells": {"Hf 5d": {"electrons_per_atom": 3.2, "centre_eV": -2.63, "lower_mark_eV": -7.2, "upper_mark_eV": -0.8}, "Ta 5d": {"electrons_per_atom": 4.1, "centre_eV": -2.49, "lower_mark_eV": -6.2, "upper_mark_eV": -0.7}, "V 3d": {"electrons_per_atom": 4.0, "centre_eV": -1.84, "lower_mark_eV": -4.1, "upper_mark_eV": -0.6}, "Ge 4s": {"electrons_per_atom": 1.3, "centre_eV": -9.86, "lower_mark_eV": -10.9, "upper_mark_eV": -7.2}, "Ge 4p": {"electrons_per_atom": 3.1, "centre_eV": -3.76, "lower_mark_eV": -5.7, "upper_mark_eV": -1.9}}, "states_at_the_fermi_level_per_eV_per_atom": 0.4, "mean_states_per_eV_per_atom_in_ranges_from_the_fermi_level": {"−1.5 to 0 eV": 0.65, "−0.3 to 0 eV": 0.41, "0 to 0.3 eV": 0.34, "0 to 1.5 eV": 0.64}, "shares_at_the_fermi_level_percent": {"V 3d": 47, "Ta 5d": 26, "Hf 5d": 18, "Ge 4p": 5, "the rest": 4}, "states_at_the_fermi_level_per_eV_per_atom_of_its_element": {"Hf 5d": 0.44, "Ta 5d": 0.62, "V 3d": 0.56, "Ge 4s": 0.004, "Ge 4p": 0.062}}, "ground_state": {"method": "r²SCAN", "program": "our DFT code", "energy_above_hull_meV_per_atom": 16, "magnetic_order": "antiferromagnetic", "kind_of_order_is_decided_in_this_method": false}, "notes_on_the_results": {"notes": ["Within 1.5 eV of the Fermi level the density of states, per eV and atom and averaged over about 0.1 eV, is highest (1.15) at the lower end of that range. Within 1.5 eV of the Fermi level it is lowest (0.33) at +0.20 eV.", "The remaining notes are on the crystal's structure and ground state.", "The magnetic order is undecided, since the lowest states are too close to rank with confidence. Only some starts reach its moments, and DFT often gives such a metal moments that the real one lacks, so this one's may not be real."]}, "run_times": {"this_property": ["Our DFT code, r²SCAN single point with density of states, 2 runs (6 atoms, 2,916-point k-mesh for the density of states, spin-polarised): 87 s (500 k-points) and 2.5 min (1,800 k-points) on 16 vCPUs (AMD EPYC)."]}}